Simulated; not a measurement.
{"formula": "CaHfS3", "space_group": "Pnma", "property": "Seebeck coefficient against doping and temperature", "of": {"carriers": "holes"}, "method": {"name": "Boltzmann equation at a constant relaxation time, on HSE06's bands with spin–orbit coupling, as our own script fitted them to its levels and r²SCAN's", "program": "The DFT code and BoltzTraP2 26.3.1", "known_error": "In our only tests with gaps over 1 eV in r²SCAN, on three oxides and TiCoSb, whose gaps reach 2.2 eV, it fell short of all 14 measured coefficients, typically by a third. Our checks add no k-points between the lines that a note describes, so a value can occasionally be off by several times what they show, above all where many bands cross near an edge, as in a supercell."}, "notes": ["Each mass is that of one parabolic band with as many holes and the same conductivity or Seebeck coefficient.", "The values without an axis are for grains of all orientations side by side.", "While one sign of carrier conducts, the coefficient depends on how the relaxation time changes with energy, and not on its length. The second set of values has scattering in proportion to the density of states, which in doped crystals missed measurements by more, nearly always falling short, and sometimes had the wrong sign.", "Doping only moves the Fermi level in the static crystal's bands, which is crude at 10²¹ per cm³. Phonon drag and polarons are left out, and whether the crystal can be so doped or so heated isn't calculated.", "The remaining notes are on the crystal's structure and ground state.", "The gap in r²SCAN is typically 20 to 30% too narrow, by our tests."], "values": {"net_doping_per_cm3": [1e+18, 1e+19, 1e+20, 1e+21], "seebeck_coefficient_microvolt_per_K": {"300 K": [412, 224, 98, 55], "600 K": [545, 351, 186, 95], "900 K": [640, 444, 262, 130]}, "seebeck_coefficient_with_scattering_by_density_of_states_microvolt_per_K": {"300 K": [343, 155, 28, -8], "600 K": [445, 250, 83, -4], "900 K": [520, 323, 140, 14]}, "seebeck_coefficient_by_axis_microvolt_per_K": {"a": {"300 K": [417, 232, 117, 70], "600 K": [576, 383, 220, 121], "900 K": [683, 486, 303, 158]}, "b": {"300 K": [409, 220, 87, 45], "600 K": [530, 335, 168, 78], "900 K": [617, 421, 238, 111]}, "c": {"300 K": [416, 230, 110, 56], "600 K": [560, 367, 201, 99], "900 K": [655, 458, 274, 133]}}, "conductivity_over_relaxation_time_1e18_per_ohm_m_s": {"300 K": [0.058, 0.56, 4.4, 27], "600 K": [0.045, 0.44, 3.9, 25], "900 K": [0.034, 0.34, 3.1, 22]}, "conductivity_over_relaxation_time_by_axis_1e18_per_ohm_m_s": {"a": {"300 K": [0.027, 0.26, 2.3, 22], "600 K": [0.024, 0.23, 2.3, 21], "900 K": [0.021, 0.21, 2.1, 19]}, "b": {"300 K": [0.11, 1.1, 8.0, 37], "600 K": [0.08, 0.78, 6.5, 34], "900 K": [0.055, 0.55, 4.9, 29]}, "c": {"300 K": [0.037, 0.35, 3.1, 23], "600 K": [0.031, 0.3, 2.8, 21], "900 K": [0.025, 0.25, 2.4, 18]}}, "fermi_level_below_the_valence_band_top_eV": {"300 K": [-0.06, 0.01, 0.12, 0.32], "600 K": [-0.19, -0.06, 0.08, 0.29], "900 K": [-0.36, -0.18, 0.01, 0.25]}, "conductivity_mass_in_electron_masses": {"300 K": [0.48, 0.5, 0.64, 1.0], "600 K": [0.63, 0.64, 0.73, 1.1], "900 K": [0.83, 0.84, 0.9, 1.3]}, "seebeck_mass_in_electron_masses": {"300 K": [0.53, 0.55, 0.75, 1.8], "600 K": [0.74, 0.76, 0.92, 1.7], "900 K": [1.0, 1.1, 1.2, 1.7]}, "highest_power_factor_over_relaxation_time_1e10_W_per_m_K2_s": {"300 K": 8.1, "600 K": 23, "900 K": 37}, "doping_at_that_power_factor_per_cm3": {"300 K": 1e+21, "600 K": 1e+21, "900 K": 1e+21}, "seebeck_coefficient_at_that_power_factor_microvolt_per_K": {"300 K": 55, "600 K": 95, "900 K": 130}, "with_a_coefficient_of_at_least_100_microvolt_per_K": {"highest_power_factor_over_relaxation_time_1e10_W_per_m_K2_s": {"300 K": 4.2, "600 K": 22}, "doping_at_that_power_factor_per_cm3": {"300 K": 9e+19, "600 K": 8e+20}, "seebeck_coefficient_at_that_power_factor_microvolt_per_K": {"300 K": 100, "600 K": 101}}, "gap_of_these_bands_eV": 2.28}, "structure": {"cell": {"a": 6.999, "b": 9.562, "c": 6.533}, "sites": [["Ca", "4c", 0.0908, 0.25, 0.4681], ["Hf", "4a", 0, 0, 0], ["S", "4c", 0.4672, 0.25, 0.622], ["S", "8d", 0.1911, 0.5616, 0.6841]], "relaxed_in": "r²SCAN", "starting_structure": "a calculated one from the Materials Project"}, "ground_state": {"method": "r²SCAN", "program": "dft", "energy_above_hull_meV_per_atom": 30, "magnetic_order": "none"}, "notes_on_the_results": {"notes": ["The bands are r²SCAN's, corrected by a fit to HSE06's own levels at 35 k-points. Near the edges the fit misses a point that is left out of it by about 4 meV, on average.", "The bands have a gap of 2.28 eV, against a gap of 1.77 eV in r²SCAN with spin–orbit coupling.", "Within 0.3 eV of their top, the valence bands have maxima at Γ (one valley), at Γ (one valley, 0.12 eV lower) and at Γ (one valley, 0.26 eV lower).", "The sums count the calculated bands' states within 1.2 eV of the band edges, with BoltzTraP2's limit on the Fermi function's argument (fd._FD_XMAX) set to 60. For the second set, our script finds the mean squared velocity at each energy in bins of 0.005 meV, on up to eight randomly shifted k-meshes.", "BoltzTraP2 interpolated the bands from 606 k-points that symmetry leaves distinct, and misses further points near the edges by about 1 meV. The crystal's lattice planes lie up to 9.6 Å apart, so each k-point near a band edge was put on a line of 12 across the zone, at right angles to those planes. As a check, the sums were repeated with lines of half as many, and with a Fourier series that is smoother from one line to the next, each time with other random shifts. That changes the given tables of Seebeck coefficients and conductivities by 4% or less, with a coefficient's size taken as at least 86 μV/K and at most 500.", "The highest power factor is sought among the dopings of 10¹⁷ to 10²¹ per cm³ that give the coefficient the carriers' own sign, and leave the Fermi level within 0.5 eV of the gap. At 300, 600 and 900 K it is still rising at one of those limits. At 300 and 600 K its coefficient is under 100 μV/K in size, so the carriers' own conduction of heat would leave a poor thermoelectric."]}, "run_times": {"this_property": ["r²SCAN+SOC single point with band energies, 6 runs (20 atoms, 24 k-points): from 17 s (bands at 5 k-points) to 71 s (bands at 67 k-points) on 16 vCPUs (AMD EPYC), summing to 5.0 min.", "Gaussian-process model of a hybrid's correction to the bands, 3 runs: 1 to 2 s each on 4 vCPUs (AMD EPYC), summing to 5 s.", "HSE06+SOC single point with band energies, 4 runs (20 atoms, 8 k-points, light settings): from 71 s (bands at 6 k-points) to 1.9 min (bands at 9 k-points) on 32 vCPUs (AMD EPYC), summing to 5.9 min.", "r²SCAN+SOC single point with band energies, 6 runs (20 atoms, 24 k-points): from 76 s (bands at 67 k-points) to 5.8 min (bands at 68 k-points) on 16 vCPUs (Intel Xeon), summing to 13 min.", "BoltzTraP2, band interpolation and Boltzmann transport, 3 runs (20 atoms, 17 bands): from 15 s (510 irreducible k-points) to 17 s (606 irreducible k-points) on 4 vCPUs (AMD EPYC), summing to 47 s.", "BoltzTraP2, band interpolation and search for valleys (20 atoms, 17 bands, 207 irreducible k-points): 3 s on 4 vCPUs (AMD EPYC).", "Together these used 8.1 vCPU-hours."]}}